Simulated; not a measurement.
{"material": "amorphous Al₀.₇Si₀.₃O₀.₆₆N₀.₆₆ on GaN", "family": "amorphous insulators on GaN and silicon carbide", "design": {"channel": "GaN", "host": "Al", "guest": "Si", "share": 0.3, "nitrogen": 0.5}, "what": "one periodic stack of amorphous Al₀.₇Si₀.₃O₀.₆₆N₀.₆₆ and GaN(0001), with two interfaces", "formula": "Al42Ga120H18N164O42Si18", "method": "Quenched from the melt with the learned potential PET-MAD, and partly relaxed in r²SCAN with the channel's inner planes held. The barriers use this stack's line-up, HSE06 edges for the channel, and dielectric-dependent PBE0 edges for the vibrating glass. The channel is two mirrored halves, whose backs are capped with hydrogen and face each other across a gap.", "check_against_measurements": {"summary": "Barriers for holes were compared with 18 photoemission values from three groups, mostly of simple oxides on GaN. A change of insulator within one group's values was 0.63 eV off, against 1.03 eV for predicting no change, but among the metal oxides alone it was hardly better than predicting no change. Barriers for electrons failed the same check (1.6 eV off, no better than no change), and oxynitrides, the interface's own dipole and the other properties are unchecked.", "properties": {"barrier for holes": {"bar": "missed, with an error in a change of 0.63 eV, where 0.5 was allowed and predicting no change gives 1.03", "least_change_taken_as_resolved": "0.65 eV"}}, "failed": {"barrier for electrons": "an error in a change of 1.63 eV, against a bar of 0.50 and 1.60 for predicting no change"}}, "known_limit": "Against 12 measured cases on GaN and SiC, ten of this method's conduction edges were within about 0.8 eV, as often high as low. MgO's was about 3 eV too low, and that of an oxide of Al and Ti 1.5 eV too high. So a change in the barrier for electrons between insulators was no better than predicting none.", "caveats": ["By our own rule, a cell is partly crystallised if its cations' strongest Bragg peak is over half a perfect crystal's. Glassy ones have 0.15 to 0.4 of it, and some lie between.", "The hybrid's gaps of these glasses can miss those of real films by about 2 eV either way. Silica's is 9.9 eV against a measured 8.9 (Afanas'ev and Stesmans, 2000), and MgO's barriers on GaN are 2.3 eV for holes and 0.1 for electrons, against a measured 1.2 and 2.8 (Supardan and colleagues, 2019)."], "against_photoemission": "This very pair wasn't compared. In the check's Al₂O₃ on GaN, the insulator's conduction edge over the channel's valence edge is 0.13 eV above the median of 3 series of measurements (whose values span 0.8 eV), and the barrier for holes is within 0.1 eV of the median of 2 series of measurements (whose values span 0.8 eV). Nitrogen moves the valence edge, and this design may miss by another amount.", "quench_ps": 13.8, "partly_crystallised": false, "strongest_bragg_peak_of_the_cations": 0.187, "barriers_ev": {"electrons": 2.084, "holes": 0.133}, "r2scan_gap_at_one_k_point_ev": 0.674, "largest_force_left_ev_angstrom": 0.102, "structure_from_learned_potential": {"lattice_angstrom": [[9.567, 5.524, 0.0], [-9.567, 5.524, 0.0], [0.0, 0.0, 46.805]], "sites_fractional": [["Ga", 0.0027, 0.5085, 0.5939], ["Ga", 0.1653, 0.8321, 0.6037], ["Ga", 0.0009, 0.0068, 0.6], ["Ga", 0.1691, 0.3369, 0.5962], ["Ga", 0.3344, 0.6727, 0.6013], ["Ga", 0.3329, 0.1721, 0.6018], ["Ga", 0.5016, 0.514, 0.5982], ["Ga", 0.6657, 0.8466, 0.5979], ["Ga", 0.4971, 0.0061, 0.5987], ["Ga", 0.6585, 0.3336, 0.6009], ["Ga", 0.8301, 0.6831, 0.6009], ["Ga", 0.8367, 0.1815, 0.6025], ["N", 0.1727, 0.6772, 0.5845], ["N", 0.3288, 0.0035, 0.5874], ["N", 0.1684, 0.1677, 0.5856], ["N", 0.3333, 0.5082, 0.5848], ["N", 0.4962, 0.8398, 0.5856], ["N", 0.4969, 0.3402, 0.5862], ["N", 0.6675, 0.6795, 0.5845], ["N", 0.8372, 0.0129, 0.5867], ["N", 0.6664, 0.171, 0.5865], ["N", 0.8278, 0.508, 0.5885], ["N", 0.0022, 0.8391, 0.5877], ["N", 0.0002, 0.3372, 0.5837], ["Ga", 0.1695, 0.6698, 0.5436], ["Ga", 0.3317, 0.9999, 0.545], ["Ga", 0.1674, 0.1661, 0.5439], ["Ga", 0.3335, 0.5018, 0.5435], ["Ga", 0.4987, 0.8335, 0.5439], ["Ga", 0.4989, 0.3335, 0.5444], ["Ga", 0.6669, 0.6681, 0.5434], ["Ga", 0.8346, 0.0026, 0.5446], ["Ga", 0.6675, 0.167, 0.5445], ["Ga", 0.831, 0.5009, 0.5445], ["Ga", 0.0012, 0.834, 0.545], ["Ga", 0.9994, 0.3322, 0.543], ["N", 0.0, 0.5, 0.5303], ["N", 0.1667, 0.8333, 0.5303], ["N", 0.0, 0.0, 0.5303], ["N", 0.1667, 0.3333, 0.5303], ["N", 0.3333, 0.6667, 0.5303], ["N", 0.3333, 0.1667, 0.5303], ["N", 0.5, 0.5, 0.5303], ["N", 0.6667, 0.8333, 0.5303], ["N", 0.5, 0.0, 0.5303], ["N", 0.6667, 0.3333, 0.5303], ["N", 0.8333, 0.6667, 0.5303], ["N", 0.8333, 0.1667, 0.5303], ["Ga", 0.0, 0.5, 0.4885], ["Ga", 0.1667, 0.8333, 0.4885], ["Ga", 0.0, 0.0, 0.4885], ["Ga", 0.1667, 0.3333, 0.4885], ["Ga", 0.3333, 0.6667, 0.4885], ["Ga", 0.3333, 0.1667, 0.4885], ["Ga", 0.5, 0.5, 0.4885], ["Ga", 0.6667, 0.8333, 0.4885], ["Ga", 0.5, 0.0, 0.4885], ["Ga", 0.6667, 0.3333, 0.4885], ["Ga", 0.8333, 0.6667, 0.4885], ["Ga", 0.8333, 0.1667, 0.4885], ["N", 0.1667, 0.6667, 0.4748], ["N", 0.3333, 1.0, 0.4748], ["N", 0.1667, 0.1667, 0.4748], ["N", 0.3333, 0.5, 0.4748], ["N", 0.5, 0.8333, 0.4748], ["N", 0.5, 0.3333, 0.4748], ["N", 0.6667, 0.6667, 0.4748], ["N", 0.8333, 1.0, 0.4748], ["N", 0.6667, 0.1667, 0.4748], ["N", 0.8333, 0.5, 0.4748], ["N", 0.0, 0.8333, 0.4748], ["N", 1.0, 0.3333, 0.4748], ["Ga", 0.1667, 0.6667, 0.433], ["Ga", 0.3333, 1.0, 0.433], ["Ga", 0.1667, 0.1667, 0.433], ["Ga", 0.3333, 0.5, 0.433], ["Ga", 0.5, 0.8333, 0.433], ["Ga", 0.5, 0.3333, 0.433], ["Ga", 0.6667, 0.6667, 0.433], ["Ga", 0.8333, 1.0, 0.433], ["Ga", 0.6667, 0.1667, 0.433], ["Ga", 0.8333, 0.5, 0.433], ["Ga", 0.0, 0.8333, 0.433], ["Ga", 1.0, 0.3333, 0.433], ["N", 0.0, 0.5, 0.4193], ["N", 0.1667, 0.8333, 0.4193], ["N", 0.0, 0.0, 0.4193], ["N", 0.1667, 0.3333, 0.4193], ["N", 0.3333, 0.6667, 0.4193], ["N", 0.3333, 0.1667, 0.4193], ["N", 0.5, 0.5, 0.4193], ["N", 0.6667, 0.8333, 0.4193], ["N", 0.5, 0.0, 0.4193], ["N", 0.6667, 0.3333, 0.4193], ["N", 0.8333, 0.6667, 0.4193], ["N", 0.8333, 0.1667, 0.4193], ["Ga", 0.0, 0.5, 0.3775], ["Ga", 0.1667, 0.8333, 0.3775], ["Ga", 0.0, 0.0, 0.3775], ["Ga", 0.1667, 0.3333, 0.3775], ["Ga", 0.3333, 0.6667, 0.3775], ["Ga", 0.3333, 0.1667, 0.3775], ["Ga", 0.5, 0.5, 0.3775], ["Ga", 0.6667, 0.8333, 0.3775], ["Ga", 0.5, 0.0, 0.3775], ["Ga", 0.6667, 0.3333, 0.3775], ["Ga", 0.8333, 0.6667, 0.3775], ["Ga", 0.8333, 0.1667, 0.3775], ["N", 0.1667, 0.6667, 0.3638], ["N", 0.3333, 1.0, 0.3638], ["N", 0.1667, 0.1667, 0.3638], ["N", 0.3333, 0.5, 0.3638], ["N", 0.5, 0.8333, 0.3638], ["N", 0.5, 0.3333, 0.3638], ["N", 0.6667, 0.6667, 0.3638], ["N", 0.8333, 1.0, 0.3638], ["N", 0.6667, 0.1667, 0.3638], ["N", 0.8333, 0.5, 0.3638], ["N", 0.0, 0.8333, 0.3638], ["N", 1.0, 0.3333, 0.3638], ["H", 0.3333, 1.0, 0.342], ["H", 0.1667, 0.1667, 0.342], ["H", 0.3333, 0.5, 0.342], ["H", 0.5, 0.8333, 0.342], ["H", 0.6667, 0.6667, 0.342], ["H", 0.6667, 0.1667, 0.342], ["H", 0.8333, 0.5, 0.342], ["H", 0.0, 0.8333, 0.342], ["H", 1.0, 0.3333, 0.342], ["Ga", 0.0037, 0.497, 0.995], ["Ga", 0.1711, 0.8335, 0.0027], ["Ga", 0.0071, 0.0003, 0.0022], ["Ga", 0.1724, 0.3315, 0.0073], ["Ga", 0.3339, 0.6668, 0.0023], ["Ga", 0.3408, 0.1619, 0.9991], ["Ga", 0.5052, 0.5047, 0.0003], ["Ga", 0.6671, 0.8294, 0.0033], ["Ga", 0.4999, 0.9965, 0.0008], ["Ga", 0.6628, 0.3343, 0.9962], ["Ga", 0.8368, 0.6631, 0.9983], ["Ga", 0.8287, 0.1533, 0.999], ["N", 0.161, 0.66, 0.0136], ["N", 0.3364, 0.9972, 0.016], ["N", 0.1769, 0.1676, 0.0149], ["N", 0.3375, 0.4991, 0.015], ["N", 0.5013, 0.8301, 0.0156], ["N", 0.5017, 0.3365, 0.013], ["N", 0.6727, 0.6653, 0.0143], ["N", 0.836, 0.9967, 0.0151], ["N", 0.6693, 0.1691, 0.0118], ["N", 0.8365, 0.4943, 0.011], ["N", 0.0011, 0.8293, 0.0144], ["N", 0.9999, 0.3281, 0.0108], ["Ga", 0.1648, 0.6653, 0.0554], ["Ga", 0.3339, 0.9999, 0.0564], ["Ga", 0.1687, 0.1652, 0.0567], ["Ga", 0.336, 0.5014, 0.0568], ["Ga", 0.5001, 0.8336, 0.0564], ["Ga", 0.5005, 0.3335, 0.0548], ["Ga", 0.6681, 0.6663, 0.0558], ["Ga", 0.8337, 1.0, 0.0562], ["Ga", 0.6666, 0.1678, 0.0545], ["Ga", 0.8336, 0.4989, 0.0538], ["Ga", 0.9995, 0.8318, 0.0557], ["Ga", 0.998, 0.3333, 0.0553], ["N", 0.0, 0.5, 0.0692], ["N", 0.1667, 0.8333, 0.0692], ["N", 0.0, 0.0, 0.0692], ["N", 0.1667, 0.3333, 0.0692], ["N", 0.3333, 0.6667, 0.0692], ["N", 0.3333, 0.1667, 0.0692], ["N", 0.5, 0.5, 0.0692], ["N", 0.6667, 0.8333, 0.0692], ["N", 0.5, 0.0, 0.0692], ["N", 0.6667, 0.3333, 0.0692], ["N", 0.8333, 0.6667, 0.0692], ["N", 0.8333, 0.1667, 0.0692], ["Ga", 0.0, 0.5, 0.111], ["Ga", 0.1667, 0.8333, 0.111], ["Ga", 0.0, 0.0, 0.111], ["Ga", 0.1667, 0.3333, 0.111], ["Ga", 0.3333, 0.6667, 0.111], ["Ga", 0.3333, 0.1667, 0.111], ["Ga", 0.5, 0.5, 0.111], ["Ga", 0.6667, 0.8333, 0.111], ["Ga", 0.5, 0.0, 0.111], ["Ga", 0.6667, 0.3333, 0.111], ["Ga", 0.8333, 0.6667, 0.111], ["Ga", 0.8333, 0.1667, 0.111], ["N", 0.1667, 0.6667, 0.1247], ["N", 0.3333, 1.0, 0.1247], ["N", 0.1667, 0.1667, 0.1247], ["N", 0.3333, 0.5, 0.1247], ["N", 0.5, 0.8333, 0.1247], ["N", 0.5, 0.3333, 0.1247], ["N", 0.6667, 0.6667, 0.1247], ["N", 0.8333, 1.0, 0.1247], ["N", 0.6667, 0.1667, 0.1247], ["N", 0.8333, 0.5, 0.1247], ["N", 0.0, 0.8333, 0.1247], ["N", 1.0, 0.3333, 0.1247], ["Ga", 0.1667, 0.6667, 0.1665], ["Ga", 0.3333, 1.0, 0.1665], ["Ga", 0.1667, 0.1667, 0.1665], ["Ga", 0.3333, 0.5, 0.1665], ["Ga", 0.5, 0.8333, 0.1665], ["Ga", 0.5, 0.3333, 0.1665], ["Ga", 0.6667, 0.6667, 0.1665], ["Ga", 0.8333, 1.0, 0.1665], ["Ga", 0.6667, 0.1667, 0.1665], ["Ga", 0.8333, 0.5, 0.1665], ["Ga", 0.0, 0.8333, 0.1665], ["Ga", 1.0, 0.3333, 0.1665], ["N", 0.0, 0.5, 0.1801], ["N", 0.1667, 0.8333, 0.1801], ["N", 0.0, 0.0, 0.1801], ["N", 0.1667, 0.3333, 0.1801], ["N", 0.3333, 0.6667, 0.1801], ["N", 0.3333, 0.1667, 0.1801], ["N", 0.5, 0.5, 0.1801], ["N", 0.6667, 0.8333, 0.1801], ["N", 0.5, 0.0, 0.1801], ["N", 0.6667, 0.3333, 0.1801], ["N", 0.8333, 0.6667, 0.1801], ["N", 0.8333, 0.1667, 0.1801], ["Ga", 0.0, 0.5, 0.222], ["Ga", 0.1667, 0.8333, 0.222], ["Ga", 0.0, 0.0, 0.222], ["Ga", 0.1667, 0.3333, 0.222], ["Ga", 0.3333, 0.6667, 0.222], ["Ga", 0.3333, 0.1667, 0.222], ["Ga", 0.5, 0.5, 0.222], ["Ga", 0.6667, 0.8333, 0.222], ["Ga", 0.5, 0.0, 0.222], ["Ga", 0.6667, 0.3333, 0.222], ["Ga", 0.8333, 0.6667, 0.222], ["Ga", 0.8333, 0.1667, 0.222], ["N", 0.1667, 0.6667, 0.2356], ["N", 0.3333, 1.0, 0.2356], ["N", 0.1667, 0.1667, 0.2356], ["N", 0.3333, 0.5, 0.2356], ["N", 0.5, 0.8333, 0.2356], ["N", 0.5, 0.3333, 0.2356], ["N", 0.6667, 0.6667, 0.2356], ["N", 0.8333, 1.0, 0.2356], ["N", 0.6667, 0.1667, 0.2356], ["N", 0.8333, 0.5, 0.2356], ["N", 0.0, 0.8333, 0.2356], ["N", 1.0, 0.3333, 0.2356], ["H", 0.3333, 1.0, 0.2574], ["H", 0.1667, 0.1667, 0.2574], ["H", 0.3333, 0.5, 0.2574], ["H", 0.5, 0.8333, 0.2574], ["H", 0.6667, 0.6667, 0.2574], ["H", 0.6667, 0.1667, 0.2574], ["H", 0.8333, 0.5, 0.2574], ["H", 0.0, 0.8333, 0.2574], ["H", 1.0, 0.3333, 0.2574], ["Al", 0.2049, 0.8978, 0.8413], ["N", 0.3234, 0.0818, 0.8517], ["O", 0.6467, 0.3666, 0.9567], ["O", 0.4736, 0.0015, 0.6417], ["Si", 0.8884, 0.8996, 0.8873], ["Al", 0.1757, 0.6537, 0.6544], ["O", 0.8692, 0.512, 0.8951], ["N", 0.648, 0.3975, 0.7974], ["Al", 0.3656, 0.1457, 0.81], ["O", 0.2701, 0.6966, 0.9082], ["Al", 0.9857, 0.6326, 0.8033], ["O", 0.1906, 0.2704, 0.8723], ["Al", 0.2015, 0.5689, 0.9369], ["O", 0.6795, 0.337, 0.8545], ["O", 0.2756, 0.4375, 0.7262], ["O", 0.5986, 0.6005, 0.9124], ["Si", 0.5176, 0.6729, 0.7716], ["O", 0.0753, 0.8131, 0.8136], ["O", 0.5123, 0.1742, 0.6895], ["N", 0.3192, 0.9727, 0.913], ["Al", 0.625, 0.6322, 0.8721], ["Si", 0.4524, 0.4988, 0.9311], ["Al", 0.2121, 0.5136, 0.8], ["Al", 0.8104, 0.3465, 0.8767], ["Si", 0.0193, 0.46, 0.703], ["O", 0.1149, 0.1735, 0.6942], ["Si", 0.9369, 0.0531, 0.9419], ["N", 0.0229, 0.2077, 0.9207], ["O", 0.6156, 0.9246, 0.9143], ["N", 0.0893, 0.9154, 0.7316], ["N", 0.999, 0.4745, 0.9498], ["O", 0.1918, 0.8655, 0.9631], ["N", 0.0955, 0.0634, 0.8212], ["N", 0.1475, 0.4938, 0.7647], ["N", 0.5057, 0.5373, 0.6382], ["Al", 0.2778, 0.6047, 0.7347], ["O", 0.5296, 0.1271, 0.8096], ["O", 0.5422, 0.2369, 0.9085], ["Al", 0.9007, 0.1712, 0.8867], ["O", 0.3456, 0.1956, 0.7289], ["Si", 0.6543, 0.2462, 0.7865], ["O", 0.3343, 0.8466, 0.8326], ["N", 0.3517, 0.6814, 0.6439], ["N", 0.3625, 0.3069, 0.8051], ["N", 0.9671, 0.3095, 0.7265], ["Si", 0.4956, 0.2672, 0.9391], ["Al", 0.6147, 0.9175, 0.8767], ["N", 0.8469, 0.6777, 0.9576], ["N", 0.5945, 0.5298, 0.8377], ["Si", 0.2029, 0.0754, 0.7487], ["Si", 0.9161, 0.8604, 0.7399], ["Al", 0.8047, 0.9424, 0.7781], ["N", 0.8271, 0.304, 0.79], ["O", 0.7964, 0.746, 0.6382], ["N", 0.6125, 0.2921, 0.6412], ["O", 0.5454, 0.0376, 0.8709], ["N", 0.8669, 0.4437, 0.6899], ["Al", 0.3267, 0.4976, 0.6553], ["O", 0.6583, 0.8329, 0.9627], ["Si", 0.0411, 0.3697, 0.6471], ["Si", 0.4703, 0.1395, 0.6553], ["N", 0.1303, 0.4704, 0.6764], ["Al", 0.9515, 0.4216, 0.7618], ["N", 0.8102, 0.1053, 0.9572], ["N", 0.2402, 0.0272, 0.7808], ["O", 0.1556, 0.7913, 0.6419], ["Si", 0.5102, 0.4603, 0.8031], ["N", 0.6582, 0.5138, 0.6764], ["Al", 0.0108, 0.8532, 0.9459], ["Al", 0.9082, 0.2828, 0.9373], ["Al", 0.1919, 0.8035, 0.9015], ["O", 0.8693, 0.5717, 0.8343], ["O", 0.6625, 0.8991, 0.6361], ["Al", 0.1241, 0.3364, 0.747], ["O", 0.8121, 0.9929, 0.8766], ["N", 0.5873, 0.5658, 0.7737], ["O", 0.9976, 0.0229, 0.6406], ["Al", 0.1717, 0.2218, 0.7974], ["Si", 0.352, 0.9804, 0.9483], ["N", 0.809, 0.9364, 0.7353], ["Al", 0.9332, 0.1223, 0.7117], ["Al", 0.9244, 0.6602, 0.87], ["N", 0.1114, 0.3337, 0.8137], ["N", 0.4042, 0.6085, 0.802], ["O", 0.6103, 0.9199, 0.8365], ["O", 0.8575, 0.6931, 0.7248], ["Si", 0.6307, 0.9572, 0.9473], ["O", 0.0554, 0.5138, 0.6313], ["N", 0.1698, 0.3315, 0.6371], ["O", 0.6355, 0.814, 0.7903], ["Si", 0.3441, 0.619, 0.8871], ["Al", 0.5364, 0.7472, 0.8248], ["Al", 0.5028, 0.3822, 0.6573], ["O", 0.856, 0.0768, 0.8009], ["N", 0.1253, 0.6272, 0.7184], ["Al", 0.9041, 0.5709, 0.9329], ["Al", 0.5038, 0.8603, 0.6558], ["Al", 0.7236, 0.5229, 0.764], ["O", 0.531, 0.5653, 0.9617], ["N", 0.0369, 0.0185, 0.9634], ["Al", 0.2018, 0.6742, 0.8452], ["N", 0.4904, 0.9591, 0.9611], ["O", 0.5256, 0.8872, 0.6917], ["Al", 0.1558, 0.1674, 0.6558], ["Al", 0.2183, 0.2987, 0.9103], ["N", 0.3797, 0.3259, 0.9301], ["O", 0.8071, 0.2422, 0.9062], ["N", 0.9255, 0.2863, 0.8565], ["N", 0.1282, 0.1793, 0.7572], ["Al", 0.9125, 0.2384, 0.8146], ["N", 0.2284, 0.5448, 0.8612], ["Si", 0.0702, 0.9429, 0.7963], ["N", 0.8639, 0.8921, 0.9238], ["N", 0.3958, 0.1381, 0.9628], ["O", 0.8358, 0.0436, 0.6824], ["Al", 0.28, 0.2988, 0.7098], ["N", 0.3355, 0.1742, 0.6451], ["N", 0.8688, 0.2545, 0.6413], ["O", 0.3667, 0.3856, 0.6792], ["N", 0.9242, 0.5825, 0.7665], ["O", 0.6589, 0.4161, 0.7321], ["N", 0.3092, 0.5008, 0.9154], ["N", 0.5093, 0.7146, 0.8711], ["O", 0.6793, 0.7676, 0.6811], ["Al", 0.62, 0.8353, 0.7127], ["Al", 0.1696, 0.1122, 0.8563], ["N", 0.4739, 0.7173, 0.7404], ["Al", 0.7691, 0.5251, 0.7038], ["N", 0.919, 0.8629, 0.7771], ["Al", 0.1216, 0.3648, 0.8518], ["Al", 0.4366, 0.0961, 0.8861], ["Al", 0.5283, 0.2329, 0.7258], ["Si", 0.6588, 0.6421, 0.6587], ["Si", 0.698, 0.455, 0.832], ["Al", 0.7139, 0.7229, 0.9419], ["Al", 0.5056, 0.9959, 0.8343], ["Al", 0.8145, 0.9247, 0.6566], ["O", 0.035, 0.7429, 0.9205], ["O", 0.115, 0.5945, 0.8141], ["O", 0.5765, 0.1787, 0.7565], ["N", 0.1158, 0.752, 0.8661], ["O", 0.0547, 0.9952, 0.8821], ["N", 0.8152, 0.739, 0.8738], ["Al", 0.0398, 0.7171, 0.735], ["O", 0.3018, 0.6248, 0.9658], ["Al", 0.7738, 0.3256, 0.6604]]}, "structure_after_r2scan": {"lattice_angstrom": [[9.567, 5.524, 0.0], [-9.567, 5.524, 0.0], [0.0, 0.0, 46.805]], "sites_fractional": [["Ga", 0.0018, 0.5055, 0.5939], ["Ga", 0.1642, 0.8289, 0.6034], ["Ga", 0.9996, 0.004, 0.6001], ["Ga", 0.1679, 0.3337, 0.5961], ["Ga", 0.3327, 0.6693, 0.6011], ["Ga", 0.3321, 0.1689, 0.6017], ["Ga", 0.501, 0.5117, 0.5984], ["Ga", 0.6655, 0.8435, 0.5979], ["Ga", 0.4963, 0.0028, 0.5987], ["Ga", 0.6568, 0.3303, 0.6009], ["Ga", 0.8291, 0.6797, 0.6009], ["Ga", 0.8356, 0.1793, 0.6022], ["N", 0.1715, 0.6743, 0.5842], ["N", 0.3286, 0.0008, 0.5873], ["N", 0.1675, 0.1647, 0.5854], ["N", 0.3325, 0.5055, 0.5848], ["N", 0.4958, 0.8372, 0.5856], ["N", 0.496, 0.3378, 0.5861], ["N", 0.6666, 0.6769, 0.5844], ["N", 0.8363, 0.0104, 0.5866], ["N", 0.665, 0.1683, 0.5864], ["N", 0.8269, 0.5049, 0.5884], ["N", 0.0013, 0.8368, 0.5875], ["N", 0.9996, 0.3347, 0.5834], ["Ga", 0.1695, 0.6695, 0.5436], ["Ga", 0.3317, 0.9996, 0.5451], ["Ga", 0.1672, 0.1656, 0.544], ["Ga", 0.3335, 0.5017, 0.5437], ["Ga", 0.4987, 0.8333, 0.544], ["Ga", 0.4987, 0.3333, 0.5446], ["Ga", 0.6668, 0.6679, 0.5435], ["Ga", 0.8345, 0.0024, 0.5447], ["Ga", 0.6672, 0.1667, 0.5445], ["Ga", 0.8307, 0.5007, 0.5447], ["Ga", 0.0011, 0.8338, 0.5451], ["Ga", 0.9994, 0.332, 0.5429], ["N", 0.0, 0.5, 0.5303], ["N", 0.1667, 0.8333, 0.5303], ["N", 0.0, 0.0, 0.5303], ["N", 0.1667, 0.3333, 0.5303], ["N", 0.3333, 0.6667, 0.5303], ["N", 0.3333, 0.1667, 0.5303], ["N", 0.5, 0.5, 0.5303], ["N", 0.6667, 0.8333, 0.5303], ["N", 0.5, 0.0, 0.5303], ["N", 0.6667, 0.3333, 0.5303], ["N", 0.8333, 0.6667, 0.5303], ["N", 0.8333, 0.1667, 0.5303], ["Ga", 0.0, 0.5, 0.4885], ["Ga", 0.1667, 0.8333, 0.4885], ["Ga", 0.0, 0.0, 0.4885], ["Ga", 0.1667, 0.3333, 0.4885], ["Ga", 0.3333, 0.6667, 0.4885], ["Ga", 0.3333, 0.1667, 0.4885], ["Ga", 0.5, 0.5, 0.4885], ["Ga", 0.6667, 0.8333, 0.4885], ["Ga", 0.5, 0.0, 0.4885], ["Ga", 0.6667, 0.3333, 0.4885], ["Ga", 0.8333, 0.6667, 0.4885], ["Ga", 0.8333, 0.1667, 0.4885], ["N", 0.1667, 0.6667, 0.4748], ["N", 0.3333, 1.0, 0.4748], ["N", 0.1667, 0.1667, 0.4748], ["N", 0.3333, 0.5, 0.4748], ["N", 0.5, 0.8333, 0.4748], ["N", 0.5, 0.3333, 0.4748], ["N", 0.6667, 0.6667, 0.4748], ["N", 0.8333, 1.0, 0.4748], ["N", 0.6667, 0.1667, 0.4748], ["N", 0.8333, 0.5, 0.4748], ["N", 0.0, 0.8333, 0.4748], ["N", 1.0, 0.3333, 0.4748], ["Ga", 0.1667, 0.6667, 0.433], ["Ga", 0.3333, 1.0, 0.433], ["Ga", 0.1667, 0.1667, 0.433], ["Ga", 0.3333, 0.5, 0.433], ["Ga", 0.5, 0.8333, 0.433], ["Ga", 0.5, 0.3333, 0.433], ["Ga", 0.6667, 0.6667, 0.433], ["Ga", 0.8333, 1.0, 0.433], ["Ga", 0.6667, 0.1667, 0.433], ["Ga", 0.8333, 0.5, 0.433], ["Ga", 0.0, 0.8333, 0.433], ["Ga", 1.0, 0.3333, 0.433], ["N", 0.0, 0.5, 0.4193], ["N", 0.1667, 0.8333, 0.4193], ["N", 0.0, 0.0, 0.4193], ["N", 0.1667, 0.3333, 0.4193], ["N", 0.3333, 0.6667, 0.4193], ["N", 0.3333, 0.1667, 0.4193], ["N", 0.5, 0.5, 0.4193], ["N", 0.6667, 0.8333, 0.4193], ["N", 0.5, 0.0, 0.4193], ["N", 0.6667, 0.3333, 0.4193], ["N", 0.8333, 0.6667, 0.4193], ["N", 0.8333, 0.1667, 0.4193], ["Ga", 0.0, 0.5, 0.3775], ["Ga", 0.1667, 0.8333, 0.3775], ["Ga", 0.0, 0.0, 0.3775], ["Ga", 0.1667, 0.3333, 0.3775], ["Ga", 0.3333, 0.6667, 0.3775], ["Ga", 0.3333, 0.1667, 0.3775], ["Ga", 0.5, 0.5, 0.3775], ["Ga", 0.6667, 0.8333, 0.3775], ["Ga", 0.5, 0.0, 0.3775], ["Ga", 0.6667, 0.3333, 0.3775], ["Ga", 0.8333, 0.6667, 0.3775], ["Ga", 0.8333, 0.1667, 0.3775], ["N", 0.1667, 0.6667, 0.3638], ["N", 0.3333, 1.0, 0.3638], ["N", 0.1667, 0.1667, 0.3638], ["N", 0.3333, 0.5, 0.3638], ["N", 0.5, 0.8333, 0.3638], ["N", 0.5, 0.3333, 0.3638], ["N", 0.6667, 0.6667, 0.3638], ["N", 0.8333, 1.0, 0.3638], ["N", 0.6667, 0.1667, 0.3638], ["N", 0.8333, 0.5, 0.3638], ["N", 0.0, 0.8333, 0.3638], ["N", 1.0, 0.3333, 0.3638], ["H", 0.3333, 1.0, 0.342], ["H", 0.1667, 0.1667, 0.342], ["H", 0.3333, 0.5, 0.342], ["H", 0.5, 0.8333, 0.342], ["H", 0.6667, 0.6667, 0.342], ["H", 0.6667, 0.1667, 0.342], ["H", 0.8333, 0.5, 0.342], ["H", 0.0, 0.8333, 0.342], ["H", 1.0, 0.3333, 0.342], ["Ga", 0.0023, 0.4945, 0.9943], ["Ga", 0.1693, 0.832, 0.0023], ["Ga", 0.0057, 0.9987, 0.0016], ["Ga", 0.1716, 0.3311, 0.0068], ["Ga", 0.3321, 0.6642, 0.0017], ["Ga", 0.3397, 0.1595, 0.9985], ["Ga", 0.503, 0.5025, 0.0001], ["Ga", 0.6654, 0.8271, 0.0029], ["Ga", 0.4974, 0.9939, 0.0001], ["Ga", 0.6609, 0.3323, 0.9957], ["Ga", 0.8351, 0.6607, 0.998], ["Ga", 0.8262, 0.1503, 0.9984], ["N", 0.1599, 0.6588, 0.0134], ["N", 0.3352, 0.9953, 0.0158], ["N", 0.1758, 0.1664, 0.0145], ["N", 0.3369, 0.4981, 0.0152], ["N", 0.4996, 0.8279, 0.0152], ["N", 0.5003, 0.3343, 0.0128], ["N", 0.671, 0.6633, 0.0141], ["N", 0.8345, 0.9948, 0.0148], ["N", 0.6673, 0.1667, 0.0115], ["N", 0.835, 0.4921, 0.0108], ["N", 0.9996, 0.8278, 0.0143], ["N", 0.998, 0.3257, 0.0106], ["Ga", 0.1646, 0.6652, 0.0551], ["Ga", 0.3338, 0.9997, 0.0562], ["Ga", 0.1687, 0.1653, 0.0563], ["Ga", 0.3358, 0.5013, 0.0566], ["Ga", 0.4998, 0.8333, 0.0562], ["Ga", 0.5003, 0.3333, 0.0546], ["Ga", 0.668, 0.6661, 0.0556], ["Ga", 0.8335, 0.9997, 0.056], ["Ga", 0.6662, 0.1675, 0.0542], ["Ga", 0.8334, 0.4986, 0.0536], ["Ga", 0.9992, 0.8316, 0.0555], ["Ga", 0.9976, 0.3331, 0.055], ["N", 0.0, 0.5, 0.0692], ["N", 0.1667, 0.8333, 0.0692], ["N", 0.0, 0.0, 0.0692], ["N", 0.1667, 0.3333, 0.0692], ["N", 0.3333, 0.6667, 0.0692], ["N", 0.3333, 0.1667, 0.0692], ["N", 0.5, 0.5, 0.0692], ["N", 0.6667, 0.8333, 0.0692], ["N", 0.5, 0.0, 0.0692], ["N", 0.6667, 0.3333, 0.0692], ["N", 0.8333, 0.6667, 0.0692], ["N", 0.8333, 0.1667, 0.0692], ["Ga", 0.0, 0.5, 0.111], ["Ga", 0.1667, 0.8333, 0.111], ["Ga", 0.0, 0.0, 0.111], ["Ga", 0.1667, 0.3333, 0.111], ["Ga", 0.3333, 0.6667, 0.111], ["Ga", 0.3333, 0.1667, 0.111], ["Ga", 0.5, 0.5, 0.111], ["Ga", 0.6667, 0.8333, 0.111], ["Ga", 0.5, 0.0, 0.111], ["Ga", 0.6667, 0.3333, 0.111], ["Ga", 0.8333, 0.6667, 0.111], ["Ga", 0.8333, 0.1667, 0.111], ["N", 0.1667, 0.6667, 0.1247], ["N", 0.3333, 1.0, 0.1247], ["N", 0.1667, 0.1667, 0.1247], ["N", 0.3333, 0.5, 0.1247], ["N", 0.5, 0.8333, 0.1247], ["N", 0.5, 0.3333, 0.1247], ["N", 0.6667, 0.6667, 0.1247], ["N", 0.8333, 1.0, 0.1247], ["N", 0.6667, 0.1667, 0.1247], ["N", 0.8333, 0.5, 0.1247], ["N", 0.0, 0.8333, 0.1247], ["N", 1.0, 0.3333, 0.1247], ["Ga", 0.1667, 0.6667, 0.1665], ["Ga", 0.3333, 1.0, 0.1665], ["Ga", 0.1667, 0.1667, 0.1665], ["Ga", 0.3333, 0.5, 0.1665], ["Ga", 0.5, 0.8333, 0.1665], ["Ga", 0.5, 0.3333, 0.1665], ["Ga", 0.6667, 0.6667, 0.1665], ["Ga", 0.8333, 1.0, 0.1665], ["Ga", 0.6667, 0.1667, 0.1665], ["Ga", 0.8333, 0.5, 0.1665], ["Ga", 0.0, 0.8333, 0.1665], ["Ga", 1.0, 0.3333, 0.1665], ["N", 0.0, 0.5, 0.1801], ["N", 0.1667, 0.8333, 0.1801], ["N", 0.0, 0.0, 0.1801], ["N", 0.1667, 0.3333, 0.1801], ["N", 0.3333, 0.6667, 0.1801], ["N", 0.3333, 0.1667, 0.1801], ["N", 0.5, 0.5, 0.1801], ["N", 0.6667, 0.8333, 0.1801], ["N", 0.5, 0.0, 0.1801], ["N", 0.6667, 0.3333, 0.1801], ["N", 0.8333, 0.6667, 0.1801], ["N", 0.8333, 0.1667, 0.1801], ["Ga", 0.0, 0.5, 0.222], ["Ga", 0.1667, 0.8333, 0.222], ["Ga", 0.0, 0.0, 0.222], ["Ga", 0.1667, 0.3333, 0.222], ["Ga", 0.3333, 0.6667, 0.222], ["Ga", 0.3333, 0.1667, 0.222], ["Ga", 0.5, 0.5, 0.222], ["Ga", 0.6667, 0.8333, 0.222], ["Ga", 0.5, 0.0, 0.222], ["Ga", 0.6667, 0.3333, 0.222], ["Ga", 0.8333, 0.6667, 0.222], ["Ga", 0.8333, 0.1667, 0.222], ["N", 0.1667, 0.6667, 0.2356], ["N", 0.3333, 1.0, 0.2356], ["N", 0.1667, 0.1667, 0.2356], ["N", 0.3333, 0.5, 0.2356], ["N", 0.5, 0.8333, 0.2356], ["N", 0.5, 0.3333, 0.2356], ["N", 0.6667, 0.6667, 0.2356], ["N", 0.8333, 1.0, 0.2356], ["N", 0.6667, 0.1667, 0.2356], ["N", 0.8333, 0.5, 0.2356], ["N", 0.0, 0.8333, 0.2356], ["N", 1.0, 0.3333, 0.2356], ["H", 0.3333, 1.0, 0.2574], ["H", 0.1667, 0.1667, 0.2574], ["H", 0.3333, 0.5, 0.2574], ["H", 0.5, 0.8333, 0.2574], ["H", 0.6667, 0.6667, 0.2574], ["H", 0.6667, 0.1667, 0.2574], ["H", 0.8333, 0.5, 0.2574], ["H", 0.0, 0.8333, 0.2574], ["H", 1.0, 0.3333, 0.2574], ["Al", 0.2022, 0.892, 0.8399], ["N", 0.3224, 0.0753, 0.8512], ["O", 0.6428, 0.3605, 0.9563], ["O", 0.4747, 0.998, 0.6413], ["Si", 0.8849, 0.8939, 0.887], ["Al", 0.1746, 0.6492, 0.6547], ["O", 0.8649, 0.507, 0.8941], ["N", 0.6518, 0.3805, 0.7967], ["Al", 0.3725, 0.1459, 0.8097], ["O", 0.2626, 0.6882, 0.9074], ["Al", 0.9791, 0.6215, 0.8023], ["O", 0.1876, 0.2642, 0.8718], ["Al", 0.1957, 0.5613, 0.9363], ["O", 0.6711, 0.3331, 0.8543], ["O", 0.2757, 0.4329, 0.7257], ["O", 0.5947, 0.5943, 0.9122], ["Si", 0.5196, 0.6638, 0.7703], ["O", 0.0753, 0.8028, 0.8118], ["O", 0.5097, 0.166, 0.6894], ["N", 0.3146, 0.9653, 0.9123], ["Al", 0.6209, 0.6252, 0.8719], ["Si", 0.4477, 0.4921, 0.9308], ["Al", 0.2061, 0.5033, 0.7999], ["Al", 0.8028, 0.3399, 0.8757], ["Si", 0.021, 0.4572, 0.7028], ["O", 0.1129, 0.1681, 0.6942], ["Si", 0.9317, 0.047, 0.9413], ["N", 0.0176, 0.2025, 0.9202], ["O", 0.6098, 0.9159, 0.9141], ["N", 0.0913, 0.9114, 0.7316], ["N", 0.9935, 0.4682, 0.9491], ["O", 0.1869, 0.8609, 0.9628], ["N", 0.0889, 0.0502, 0.8216], ["N", 0.1495, 0.4913, 0.7643], ["N", 0.5059, 0.5341, 0.6385], ["Al", 0.278, 0.5998, 0.7343], ["O", 0.5289, 0.1146, 0.8089], ["O", 0.5384, 0.2283, 0.9081], ["Al", 0.8955, 0.1659, 0.8859], ["O", 0.345, 0.1895, 0.7286], ["Si", 0.6568, 0.2338, 0.7858], ["O", 0.3299, 0.8362, 0.8322], ["N", 0.351, 0.6776, 0.6435], ["N", 0.3573, 0.3006, 0.8061], ["N", 0.9695, 0.307, 0.7261], ["Si", 0.4922, 0.2613, 0.9385], ["Al", 0.6101, 0.9089, 0.8764], ["N", 0.8432, 0.6723, 0.9573], ["N", 0.5879, 0.5272, 0.8368], ["Si", 0.203, 0.0703, 0.7488], ["Si", 0.9172, 0.8547, 0.7393], ["Al", 0.8027, 0.9335, 0.7779], ["N", 0.8288, 0.2873, 0.7877], ["O", 0.7964, 0.7377, 0.6377], ["N", 0.6118, 0.2883, 0.6412], ["O", 0.542, 0.0291, 0.8704], ["N", 0.8691, 0.4422, 0.6894], ["Al", 0.3242, 0.4927, 0.6557], ["O", 0.6539, 0.8266, 0.9624], ["Si", 0.041, 0.3662, 0.6468], ["Si", 0.4694, 0.1353, 0.6552], ["N", 0.1314, 0.4676, 0.6759], ["Al", 0.9505, 0.4138, 0.7612], ["N", 0.8045, 0.0987, 0.9566], ["N", 0.2407, 0.0254, 0.7812], ["O", 0.1541, 0.7855, 0.6413], ["Si", 0.4797, 0.4691, 0.8049], ["N", 0.6562, 0.5088, 0.677], ["Al", 0.0064, 0.8474, 0.9455], ["Al", 0.9019, 0.2761, 0.9366], ["Al", 0.1856, 0.7968, 0.9006], ["O", 0.8602, 0.5652, 0.833], ["O", 0.6623, 0.894, 0.636], ["Al", 0.1261, 0.333, 0.7471], ["O", 0.8074, 0.9867, 0.8765], ["N", 0.5789, 0.5501, 0.774], ["O", 0.9958, 0.0202, 0.6406], ["Al", 0.1679, 0.2105, 0.7977], ["Si", 0.3467, 0.974, 0.9476], ["N", 0.8093, 0.9304, 0.7347], ["Al", 0.9319, 0.1193, 0.7119], ["Al", 0.9174, 0.6529, 0.8683], ["N", 0.1068, 0.3235, 0.8132], ["N", 0.4043, 0.5881, 0.8024], ["O", 0.6054, 0.9083, 0.8362], ["O", 0.8631, 0.6922, 0.723], ["Si", 0.6257, 0.9503, 0.9469], ["O", 0.0585, 0.5106, 0.6307], ["N", 0.1689, 0.3266, 0.6367], ["O", 0.631, 0.803, 0.7897], ["Si", 0.339, 0.6112, 0.8864], ["Al", 0.5383, 0.7371, 0.8248], ["Al", 0.502, 0.378, 0.6577], ["O", 0.8497, 0.0606, 0.8022], ["N", 0.1297, 0.6259, 0.7174], ["Al", 0.8997, 0.5655, 0.9319], ["Al", 0.5027, 0.8545, 0.6557], ["Al", 0.7114, 0.502, 0.7652], ["O", 0.5262, 0.5575, 0.9613], ["N", 0.0333, 0.0138, 0.9627], ["Al", 0.1945, 0.6659, 0.8449], ["N", 0.4843, 0.9509, 0.9606], ["O", 0.5259, 0.8783, 0.6915], ["Al", 0.1559, 0.1647, 0.6563], ["Al", 0.2135, 0.2912, 0.9098], ["N", 0.3769, 0.3196, 0.9289], ["O", 0.8026, 0.2373, 0.9055], ["N", 0.9194, 0.2798, 0.8557], ["N", 0.1293, 0.1753, 0.7569], ["Al", 0.909, 0.226, 0.8138], ["N", 0.2241, 0.5367, 0.8605], ["Si", 0.0681, 0.9342, 0.7961], ["N", 0.8581, 0.8854, 0.9234], ["N", 0.3919, 0.1325, 0.9622], ["O", 0.8354, 0.0475, 0.6821], ["Al", 0.2784, 0.292, 0.71], ["N", 0.3349, 0.1693, 0.6445], ["N", 0.8684, 0.2534, 0.6406], ["O", 0.3613, 0.3753, 0.6787], ["N", 0.9201, 0.5724, 0.7651], ["O", 0.6557, 0.4075, 0.7318], ["N", 0.3045, 0.4938, 0.9149], ["N", 0.5042, 0.7058, 0.8708], ["O", 0.6878, 0.7678, 0.681], ["Al", 0.6222, 0.8293, 0.7128], ["Al", 0.167, 0.1047, 0.8561], ["N", 0.4739, 0.7096, 0.7397], ["Al", 0.7689, 0.5203, 0.7043], ["N", 0.9184, 0.8567, 0.7764], ["Al", 0.1157, 0.3562, 0.8512], ["Al", 0.433, 0.0886, 0.8853], ["Al", 0.5268, 0.2251, 0.7257], ["Si", 0.6613, 0.6382, 0.6589], ["Si", 0.6871, 0.4454, 0.8301], ["Al", 0.7093, 0.7163, 0.9416], ["Al", 0.5014, 0.9846, 0.8338], ["Al", 0.8146, 0.9251, 0.6573], ["O", 0.0305, 0.7375, 0.9201], ["O", 0.1089, 0.5836, 0.8139], ["O", 0.5758, 0.1678, 0.7558], ["N", 0.1097, 0.7464, 0.8651], ["O", 0.0517, 0.9906, 0.8825], ["N", 0.811, 0.7345, 0.8729], ["Al", 0.0397, 0.7113, 0.7345], ["O", 0.2908, 0.6082, 0.9659], ["Al", 0.7735, 0.3221, 0.6605]]}, "definitions": "The barrier for holes is the channel's valence edge less the insulator's, and that for electrons is the insulator's conduction edge less the channel's. By our own rule, the glass's valence edge passes over one filled level for every 20 anions, which in oxides usually puts it 0.2 to 0.7 eV under the highest, and with nitrogen can put it further. Its conduction edge passes over up to as many empty levels that are spread over fewer than ten atoms.", "run_times": ["r²SCAN and HSE06 on the channel's crystal (4 atoms): 11 s on 16 vCPUs (Intel Xeon).", "melt, quench and vibrations of the glass with PET-MAD, 6 runs (130 atoms): 1,244 to 4,023 s each on 4 vCPUs (AMD EPYC, Intel Xeon).", "r²SCAN relaxation of the glass in the DFT code, 6 runs (130 atoms): 96 to 415 s each on 16 vCPUs (AMD EPYC, Intel Xeon).", "levels of the glass in the DFT code, once with HSE06 and twice with dielectric-dependent PBE0, 6 runs (130 atoms): 107 to 414 s each on 16 vCPUs (AMD EPYC, Intel Xeon).", "melt and quench of the insulator on the channel with PET-MAD, 10 runs (314 atoms): 701 to 1,709 s each on 16 vCPUs (AMD EPYC, Intel Xeon).", "r²SCAN relaxation of the stack in the DFT code, 10 runs (404 atoms): 307 to 1,190 s each on 16 vCPUs (AMD EPYC, Intel Xeon)."]}